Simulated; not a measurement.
{"series": "Core levels after a step on bare W(110): CoCp(CO)₂ loses one CO after another, the first as it arrives from the gas", "what_changes": "the number of ligands already lost", "about": "These values are gathered from the members' own records, and the series may have further members that aren't given here. A pair of members is compared in the methods that have both. The methods disagree on it if two put it in opposite orders, each by more than any stated margin, and it's otherwise too close to tell if one is within that margin. Signs are counted likewise. A percentage is null where the mean size is within the margin. Agreement between methods doesn't show that they're right.", "quantities": [{"quantity": "Co 2p3/2 binding energy from the Fermi level, in eV", "methods_and_checks": ["Plane-wave PAW DFT in VASP 6.6.1, as the difference of total energies with and without a core hole, corrected on a surface for the hole's periodic images. Each functional takes the same structure, which r²SCAN+rVV10 in our DFT code relaxed, mostly from a learned potential's proposal. Each element's binding energies are tied to one measured line, so the functionals' agreement on their size shows little, and it's their changes between members that test them. The runs have a frozen core, and on our test molecules r²SCAN's 2p shifts of Al, Si, P and S were on average 6 to 7% larger than all-electron PySCF's, by up to 0.6 eV, and some metals' were off by as large a share or more. A small shift whose initial- and final-state parts nearly cancel can be off by a larger one. A member with unlike atoms of an element gives the sort that its note names. Unless the quantity names an element, that atom can be of another element from one member to the next, as the one that binds comes first. Outside metals each face has its own zero, its vacuum level, so a change of binding energy between faces includes that of their potentials, and spectra wouldn't show it as it stands. Members can differ in their site and coverage, and their own records have the known errors."], "members": [{"member": "0", "note": "2p3/2 of Co in C6H5CoO, bonded to 6 C, and to 3 W of the surface; its sort is unchecked against measurements", "r²SCAN": 778.99, "RPBE": 779.02, "PBEsol": 779.04}, {"member": "1", "note": "2p3/2 of Co in C5H5Co, bonded to 5 C, and to 4 W of the surface; its sort is unchecked against measurements", "r²SCAN": 778.72, "RPBE": 778.76, "PBEsol": 778.78}], "agreement": {"margin": 0.1, "all methods": {"on_each_member's_sign": {"agree": 2, "disagree": 0}, "on_each_pair's_order": {"agree": 1, "disagree": 0}}, "RPBE against r²SCAN": {"on_each_member's_sign": {"agree": 2, "disagree": 0}, "on_each_pair's_order": {"agree": 1, "disagree": 0}, "mean_difference": 0.035, "mean_absolute_difference_as_percent_of_the_mean_size": 0.0, "mean_absolute_difference_in_changes_between_members_as_percent_of_their_mean_size": 3.7}, "PBEsol against r²SCAN": {"on_each_member's_sign": {"agree": 2, "disagree": 0}, "on_each_pair's_order": {"agree": 1, "disagree": 0}, "mean_difference": 0.055, "mean_absolute_difference_as_percent_of_the_mean_size": 0.0, "mean_absolute_difference_in_changes_between_members_as_percent_of_their_mean_size": 3.7}}}, {"quantity": "O 1s binding energy from the Fermi level, in eV", "methods_and_checks": ["Plane-wave PAW DFT in VASP 6.6.1, as the difference of total energies with and without a core hole, corrected on a surface for the hole's periodic images. Each functional takes the same structure, which r²SCAN+rVV10 in our DFT code relaxed, mostly from a learned potential's proposal. Each element's binding energies are tied to one measured line, so the functionals' agreement on their size shows little, and it's their changes between members that test them. The runs have a frozen core, and on our test molecules r²SCAN's 2p shifts of Al, Si, P and S were on average 6 to 7% larger than all-electron PySCF's, by up to 0.6 eV, and some metals' were off by as large a share or more. A small shift whose initial- and final-state parts nearly cancel can be off by a larger one. A member with unlike atoms of an element gives the sort that its note names. Unless the quantity names an element, that atom can be of another element from one member to the next, as the one that binds comes first. Outside metals each face has its own zero, its vacuum level, so a change of binding energy between faces includes that of their potentials, and spectra wouldn't show it as it stands. Members can differ in their site and coverage, and their own records have the known errors."], "members": [{"member": "0", "note": "1s of O in C6H5CoO, bonded to C, and to W of the surface; its sort is unchecked against measurements", "r²SCAN": 530.66, "RPBE": 530.72, "PBEsol": 530.88}, {"member": "1", "note": "1s of O in CO, bonded to C, and to W of the surface; its sort is unchecked against measurements", "r²SCAN": 531.02, "RPBE": 531.04, "PBEsol": 531.19}], "agreement": {"margin": 0.1, "all methods": {"on_each_member's_sign": {"agree": 2, "disagree": 0}, "on_each_pair's_order": {"agree": 1, "disagree": 0}}, "RPBE against r²SCAN": {"on_each_member's_sign": {"agree": 2, "disagree": 0}, "on_each_pair's_order": {"agree": 1, "disagree": 0}, "mean_difference": 0.04, "mean_absolute_difference_as_percent_of_the_mean_size": 0.0, "mean_absolute_difference_in_changes_between_members_as_percent_of_their_mean_size": 11.1}, "PBEsol against r²SCAN": {"on_each_member's_sign": {"agree": 2, "disagree": 0}, "on_each_pair's_order": {"agree": 1, "disagree": 0}, "mean_difference": 0.195, "mean_absolute_difference_as_percent_of_the_mean_size": 0.0, "mean_absolute_difference_in_changes_between_members_as_percent_of_their_mean_size": 13.9}}}, {"quantity": "C 1s binding energy from the Fermi level, in eV", "methods_and_checks": ["Plane-wave PAW DFT in VASP 6.6.1, as the difference of total energies with and without a core hole, corrected on a surface for the hole's periodic images. Each functional takes the same structure, which r²SCAN+rVV10 in our DFT code relaxed, mostly from a learned potential's proposal. Each element's binding energies are tied to one measured line, so the functionals' agreement on their size shows little, and it's their changes between members that test them. The runs have a frozen core, and on our test molecules r²SCAN's 2p shifts of Al, Si, P and S were on average 6 to 7% larger than all-electron PySCF's, by up to 0.6 eV, and some metals' were off by as large a share or more. A small shift whose initial- and final-state parts nearly cancel can be off by a larger one. A member with unlike atoms of an element gives the sort that its note names. Unless the quantity names an element, that atom can be of another element from one member to the next, as the one that binds comes first. Outside metals each face has its own zero, its vacuum level, so a change of binding energy between faces includes that of their potentials, and spectra wouldn't show it as it stands. Members can differ in their site and coverage, and their own records have the known errors."], "members": [{"member": "0", "note": "1s of C in CO, bonded to O, and to 4 W of the surface; its sort is unchecked against measurements", "r²SCAN": 284.76, "RPBE": 284.77, "PBEsol": 284.98}, {"member": "1", "note": "1s of C in CO, bonded to O, and to 4 W of the surface; its sort is unchecked against measurements", "r²SCAN": 284.72, "RPBE": 284.72, "PBEsol": 284.94}], "agreement": {"margin": 0.1, "all methods": {"on_each_member's_sign": {"agree": 2, "disagree": 0}, "on_each_pair's_order": {"agree": 0, "disagree": 0, "too_close_to_tell": 1}}, "RPBE against r²SCAN": {"on_each_member's_sign": {"agree": 2, "disagree": 0}, "on_each_pair's_order": {"agree": 0, "disagree": 0, "too_close_to_tell": 1}, "mean_difference": 0.005, "mean_absolute_difference_as_percent_of_the_mean_size": 0.0, "mean_absolute_difference_in_changes_between_members_as_percent_of_their_mean_size": null}, "PBEsol against r²SCAN": {"on_each_member's_sign": {"agree": 2, "disagree": 0}, "on_each_pair's_order": {"agree": 0, "disagree": 0, "too_close_to_tell": 1}, "mean_difference": 0.22, "mean_absolute_difference_as_percent_of_the_mean_size": 0.1, "mean_absolute_difference_in_changes_between_members_as_percent_of_their_mean_size": null}}}, {"quantity": "shift from the substrate's own line, of a surface atom that the species has changed, in eV", "methods_and_checks": ["Plane-wave PAW DFT in VASP 6.6.1, as the difference of total energies with and without a core hole, corrected on a surface for the hole's periodic images. Each functional takes the same structure, which r²SCAN+rVV10 in our DFT code relaxed, mostly from a learned potential's proposal. Each element's binding energies are tied to one measured line, so the functionals' agreement on their size shows little, and it's their changes between members that test them. The runs have a frozen core, and on our test molecules r²SCAN's 2p shifts of Al, Si, P and S were on average 6 to 7% larger than all-electron PySCF's, by up to 0.6 eV, and some metals' were off by as large a share or more. A small shift whose initial- and final-state parts nearly cancel can be off by a larger one. A member with unlike atoms of an element gives the sort that its note names. Unless the quantity names an element, that atom can be of another element from one member to the next, as the one that binds comes first. Outside metals each face has its own zero, its vacuum level, so a change of binding energy between faces includes that of their potentials, and spectra wouldn't show it as it stands. Members can differ in their site and coverage, and their own records have the known errors."], "members": [{"member": "0", "note": "4f7/2 of surface W bonded to 10 W, and to C of the species; its sort is unchecked against measurements", "r²SCAN": -0.2, "RPBE": -0.19, "PBEsol": -0.2}, {"member": "1", "note": "4f7/2 of surface W bonded to 10 W, and to C of the species; its sort is unchecked against measurements", "r²SCAN": -0.19, "RPBE": -0.19, "PBEsol": -0.19}], "agreement": {"margin": 0.1, "all methods": {"on_each_member's_sign": {"agree": 2, "disagree": 0}, "on_each_pair's_order": {"agree": 0, "disagree": 0, "too_close_to_tell": 1}}, "RPBE against r²SCAN": {"on_each_member's_sign": {"agree": 2, "disagree": 0}, "on_each_pair's_order": {"agree": 0, "disagree": 0, "too_close_to_tell": 1}, "mean_difference": 0.005, "mean_absolute_difference_as_percent_of_the_mean_size": 2.6, "mean_absolute_difference_in_changes_between_members_as_percent_of_their_mean_size": null}, "PBEsol against r²SCAN": {"on_each_member's_sign": {"agree": 2, "disagree": 0}, "on_each_pair's_order": {"agree": 0, "disagree": 0, "too_close_to_tell": 1}, "mean_difference": 0.0, "mean_absolute_difference_as_percent_of_the_mean_size": 0.0, "mean_absolute_difference_in_changes_between_members_as_percent_of_their_mean_size": null}}}]}